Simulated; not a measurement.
{"film": "amorphous HfO₂", "guest": "Ir", "method": "Plane-wave PAW DFT in our DFT code, at Γ, in fixed periodic cells with one added atom of the guest. Many starts were proposed by a learned potential, and r²SCAN found every structure here, with a cutoff of 330 eV, coarse grids and a held total spin. Energies are single points at those structures, with a free spin and the program's search for lower electronic states, in r²SCAN, r²SCAN+rVV10 and PBEsol at 570 eV, and in HSE06 and DD-PBE0 at 510 eV. (The cutoffs are smooth, and the program's warnings quote their upper ends, 10% higher.) Another method may prefer another site, spin or path than r²SCAN's. DD-PBE0 is PBE0 with 1/ε∞ of exact exchange, here 0.23. A full shell with a wide gap was tested for a magnetic state only in r²SCAN. There is no spin–orbit coupling, and no thermal or zero-point term. A cell's highest filled and lowest empty Kohn–Sham levels are given where they lie at the guest, shifted for its images, which can put them outside the gap.", "cells": "The film is modelled by 6 periodic cells, with no surface, which were chosen from 12 for a low energy and a wide gap. First the learned potential PET-MAD-S 1.6 quenched them from the melt at a median rate of about 70 K/ps, with springs to keep hot anions from pairing. r²SCAN, in an earlier build of our DFT code, then aged each by keeping whichever of over 100 local disturbances lowered it, and r²SCAN+rVV10 relaxed it to zero stress. This record uses 4 of them.", "check_against_measurements": "We found no measured energy of solution or charge level to check these against. Ten ions' bonds in silica, two silicate glasses and As₂Se₃ were a mean of 3.7% from those in X-ray absorption, and mostly too long, which missed our mark of 3%. The measured ions have compensating charges nearby, which these lack, and six are in a glass of another composition.", "known_errors": "Cells scatter by a median 0.14 eV, and in 10 trials another seed's first search moved the stablest energy by a mean of 0.15 eV (each about 6% of a typical one), and at worst by 0.65 eV. In cells four times as large, 9 energies at charge +1 moved by a mean of 0.02 eV (about 1%), 16 at +2 by 0.10 eV (2%), and 10 at higher charges by 0.25 eV (5%), and at worst by 0.53 eV. About a tenth of charged sites have a potential that is centred away from the guest, and can be further off. VASP's r²SCAN, at the same structures, differed from 21 energies of solution by a mean of 0.04 eV (1.5%). A search twice as hard found a site over 0.1 eV lower for 16 of 81 charges, and ended that much higher for 3. Real films have rarer and deeper sites, and other defects, than a few small cells do, and their density may differ.", "film_alone": {"atoms_in_a_cell": {"Hf": 36, "O": 72}, "density_g_per_cm3": 9.71, "r²SCAN_permittivity_at_Γ_as_a_median_of_three_cells": {"static": 19.0, "optical": 4.43}, "gap_at_Γ_eV": {"r²SCAN": 4.46, "r²SCAN+rVV10": 4.43, "PBEsol": 3.91, "HSE06": 5.57, "DD-PBE0": 6.14}}, "definitions": "An energy of solution is that of moving one atom from its own crystal (fcc Ir, relaxed in each semilocal method on a dense mesh), or from the vacuum, to the lowest site found in a cell. Any electrons go to or from the middle of that method's gap. A real contact sets another Fermi level, and each eV higher adds the charge × 1 eV, so a negative energy needn't mean that the metal dissolves. A charge is the whole cell's, and needn't be the guest's oxidation state. Its images are corrected by Kumagai and Oba's scheme. Charges from −1 to +3 were tried. A learned potential relaxed over 100 starts in a cell, in its voids and its bonds, and at each charge r²SCAN relaxed the lowest few and some others. In cell 1 r²SCAN also started from low sites found there for Mo, Ru and Li. In cell 3 r²SCAN also started from low sites found there for Ag, Zr and Zn. In cell 4 r²SCAN also started from low sites found there for Nb and In. The guest replaces no atom, so a slow reaction with the film could end lower. A charge has values only if r²SCAN leaves no loose electron, hole or spin in the film in at least half of the cells, though the film's own bonds may take up or give a pair of electrons. A level under 0 or over the gap lies in a band. Two of the film's atoms count as bonded up to 0.33 Å over their covalent radii's sum, unless both are Si, Ge, B or P and they share two or more N, O or C neighbours. A bond is listed as broken or made only if their distance also changes by over 0.5 Å, and a metal's contacts with metals, Si or Ge aren't listed.", "stablest_charge_at_mid-gap": {"r²SCAN": "+1", "r²SCAN+rVV10": "+1", "PBEsol": "+1", "HSE06": "+1", "DD-PBE0": "+1"}, "its_mean_energy_of_solution_eV": {"from_its_crystal": {"r²SCAN": 2.74, "r²SCAN+rVV10": 2.6, "PBEsol": 2.65}, "from_the_free_atom": {"r²SCAN": -4.37, "r²SCAN+rVV10": -4.98, "PBEsol": -5.73, "HSE06": -4.08, "DD-PBE0": -4.08}}, "references'_moments_μB": {"the_free_atom": 3.0}, "mean_charge_levels_over_the_valence_edge_eV": {"r²SCAN": {"+3/+1": 1.86, "+1/−1": 2.82}, "r²SCAN+rVV10": {"+3/+1": 1.85, "+1/−1": 2.81}, "PBEsol": {"+3/+1": 1.63, "+1/−1": 2.53}, "HSE06": {"+3/+1": 2.64, "+1/−1": 3.68}, "DD-PBE0": {"+3/+1": 2.91, "+1/−1": 3.95}}, "methods_agree_on": {"the_stablest_charge": true, "the_sign_from_its_crystal": true, "the_sign_from_the_free_atom": true}, "by_charge": {"−1": {"mean_from_its_crystal_eV": {"r²SCAN": 3.91, "r²SCAN+rVV10": 3.78, "PBEsol": 3.8}, "mean_from_the_free_atom_eV": {"r²SCAN": -3.19, "r²SCAN+rVV10": -3.8, "PBEsol": -4.58, "HSE06": -2.28, "DD-PBE0": -2.32}, "r²SCAN_lowest_sites": {"cell 1": {"from_its_crystal_eV": 4.63, "the_same_in_VASP_6.6.1_eV": 4.56, "charge_correction_in_that_eV": 0.13, "film's_bonds_changed": "none", "neighbours_Å": "O 1.99, O 2.06, O 2.64, Hf 2.65, Hf 2.68", "guest's_Bader_charge_e": -0.49, "cell's_moment_μB": 0, "highest_filled_level": {"over_the_film's_valence_edge_eV": 1.55, "share_on_the_guest": 0.64}, "atoms_within_3.6_Å_of_the_guest_xyz": "O -0.30 1.42 -1.36; O 0.21 -1.53 1.37; O 1.46 1.73 1.35; Hf -1.88 -1.10 1.52; Hf 1.47 -2.23 -0.24; Hf 0.87 0.09 2.61; Hf -2.02 0.23 -1.90; Hf 0.30 2.81 0.06; O 2.76 -0.63 0.24; O -3.00 -0.59 -0.22; O 0.07 -2.82 -1.65; O 2.15 -1.62 -2.11; O -1.36 2.99 1.18; O -1.14 -0.21 3.30; Hf 0.67 1.33 -3.17; O -0.51 -0.30 -3.49; O -2.93 1.82 -0.82; O -2.98 0.64 1.87"}, "cell 2": {"from_its_crystal_eV": 3.65, "charge_correction_in_that_eV": 0.03, "film's_bonds_changed": {"broken": {"Hf–O": 16}, "made": {"Hf–O": 21}}, "neighbours_Å": "O 2.03, O 2.15, O 2.54, Hf 2.64, Hf 2.73", "guest's_Bader_charge_e": -0.41, "cell's_moment_μB": 0, "highest_filled_level": {"over_the_film's_valence_edge_eV": 2.07, "share_on_the_guest": 0.7}}, "cell 3": {"from_its_crystal_eV": 3.68, "charge_correction_in_that_eV": 0.11, "film's_bonds_changed": "none", "neighbours_Å": "O 2.06, O 2.15, Hf 2.54, Hf 3.02", "guest's_Bader_charge_e": -0.34, "cell's_moment_μB": 0, "highest_filled_level": {"over_the_film's_valence_edge_eV": 2.14, "share_on_the_guest": 0.7}, "atoms_within_3.6_Å_of_the_guest_xyz": "O 1.14 0.68 -1.58; O -1.04 -0.82 1.70; Hf -1.99 1.22 -1.01; O 1.37 -2.10 1.24; O -2.30 -0.83 -1.51; Hf 1.36 2.50 -0.84; Hf -2.54 -1.52 0.45; Hf -0.73 -1.95 -2.19; O -0.61 2.83 -1.39; O -1.31 -2.94 -0.36; O -3.20 0.49 0.44; O -0.81 1.53 2.92; O 1.07 3.09 1.15; O 3.07 1.81 0.21"}, "cell 4": {"charge_correction_in_that_eV": 0.07, "film's_bonds_changed": {"broken": {"Hf–O": 2}, "made": {"Hf–O": 2}}, "neighbours_Å": "O 2.01, O 2.02, O 2.26, Hf 2.58, Hf 2.62", "guest's_Bader_charge_e": -0.39, "cell's_moment_μB": 0, "highest_filled_level": {"over_the_film's_valence_edge_eV": 1.56, "share_on_the_guest": 0.5}, "atoms_within_3.6_Å_of_the_guest_xyz": "O -1.78 -0.85 -0.38; O 1.78 0.88 0.38; O 1.13 -1.73 -0.91; Hf -1.98 0.19 1.64; Hf 0.78 2.42 -0.62; Hf 1.07 1.18 2.34; O -0.58 1.51 -2.47; Hf 2.82 -0.90 0.12; Hf -2.34 0.55 -1.85; O -0.07 -3.04 1.08; O -0.66 0.53 3.15; O 0.34 3.04 1.30; O 2.42 -0.55 2.24; O -3.17 1.20 0.01; Hf -1.95 -2.86 0.02; O -2.00 -1.91 2.10"}}}, "0": {"mean_from_its_crystal_eV": {"r²SCAN": 3.54, "r²SCAN+rVV10": 3.39, "PBEsol": 3.7}, "mean_from_the_free_atom_eV": {"r²SCAN": -3.56, "r²SCAN+rVV10": -4.18, "PBEsol": -4.68, "HSE06": -2.85, "DD-PBE0": -2.89}, "r²SCAN_lowest_sites": {"cell 1": {"from_its_crystal_eV": 4.17, "the_same_in_VASP_6.6.1_eV": 4.14, "film's_bonds_changed": {"broken": {"Hf–O": 1}}, "neighbours_Å": "O 2.00, O 2.12, O 2.27", "guest's_Bader_charge_e": 0.0, "cell's_moment_μB": 1.0, "guest's_Hirshfeld_moment_μB": 0.72, "highest_filled_level": {"over_the_film's_valence_edge_eV": 1.9, "share_on_the_guest": 0.56}, "lowest_empty_level": {"over_the_film's_valence_edge_eV": 3.53, "share_on_the_guest": 0.58}}, "cell 2": {"from_its_crystal_eV": 3.29, "film's_bonds_changed": {"broken": {"Hf–O": 15}, "made": {"Hf–O": 21}}, "neighbours_Å": "O 2.06, O 2.13, O 2.33, Hf 2.77", "guest's_Bader_charge_e": 0.02, "cell's_moment_μB": 1.0, "guest's_Hirshfeld_moment_μB": 0.69, "highest_filled_level": {"over_the_film's_valence_edge_eV": 1.63, "share_on_the_guest": 0.51}, "lowest_empty_level": {"over_the_film's_valence_edge_eV": 3.3, "share_on_the_guest": 0.58}, "atoms_within_3.6_Å_of_the_guest_xyz": "O 0.32 -2.04 0.05; O -0.25 2.12 0.01; O 0.36 0.70 -2.19; O 0.89 0.11 2.55; Hf -2.70 -0.25 -0.58; Hf 0.31 -1.74 2.22; Hf 1.93 2.09 -0.68; O -2.56 0.65 1.28; O 2.94 0.09 -0.48; O -1.91 -1.57 -2.11; O 0.58 -1.80 -2.84; O -2.35 0.96 -2.28; Hf 2.22 -0.39 -2.61; Hf -1.94 2.56 1.30; O 2.34 2.06 1.53; O 2.34 -1.99 1.64; Hf -1.14 2.68 -2.00"}, "cell 3": {"from_its_crystal_eV": 3.26, "film's_bonds_changed": "none", "neighbours_Å": "O 2.08, O 2.16, O 2.34, Hf 2.65", "guest's_Bader_charge_e": 0.06, "cell's_moment_μB": 1.0, "guest's_Hirshfeld_moment_μB": 0.79, "highest_filled_level": {"over_the_film's_valence_edge_eV": 1.79, "share_on_the_guest": 0.7}, "lowest_empty_level": {"over_the_film's_valence_edge_eV": 3.6, "share_on_the_guest": 0.67}}, "cell 4": {"film's_bonds_changed": {"broken": {"Hf–O": 9}, "made": {"Hf–O": 9}}, "neighbours_Å": "O 2.04, O 2.05, O 2.42, Hf 2.73", "guest's_Bader_charge_e": 0.06, "cell's_moment_μB": 1.0, "guest's_Hirshfeld_moment_μB": 0.79, "highest_filled_level": {"over_the_film's_valence_edge_eV": 1.85, "share_on_the_guest": 0.67}, "lowest_empty_level": {"over_the_film's_valence_edge_eV": 3.31, "share_on_the_guest": 0.66}, "atoms_within_3.6_Å_of_the_guest_xyz": "O 1.00 1.24 1.26; O -0.65 -1.20 -1.53; O -2.42 -0.15 0.01; Hf 1.71 0.63 -2.03; Hf -0.01 2.75 0.38; O 1.04 2.42 -1.30; O -1.28 -0.84 2.67; Hf -2.16 -1.91 1.07; O -0.30 -2.84 1.17; O 2.01 -1.58 -2.01; O -1.80 2.43 1.25; O 1.98 -0.59 2.75; Hf 0.46 -1.94 2.85; Hf -2.96 1.82 -0.44; O -1.42 3.07 -1.20; Hf -2.78 -1.19 -1.93"}}}, "+1": {"mean_from_its_crystal_eV": {"r²SCAN": 2.74, "r²SCAN+rVV10": 2.6, "PBEsol": 2.65}, "mean_from_the_free_atom_eV": {"r²SCAN": -4.37, "r²SCAN+rVV10": -4.98, "PBEsol": -5.73, "HSE06": -4.08, "DD-PBE0": -4.08}, "r²SCAN_lowest_sites": {"cell 1": {"from_its_crystal_eV": 3.33, "the_same_in_VASP_6.6.1_eV": 3.31, "charge_correction_in_that_eV": 0.06, "film's_bonds_changed": {"broken": {"Hf–O": 1}}, "neighbours_Å": "O 2.06, O 2.09, O 2.13, O 2.18, Hf 2.49", "guest's_Bader_charge_e": 0.54, "cell's_moment_μB": 0, "highest_filled_level": {"over_the_film's_valence_edge_eV": 1.29, "share_on_the_guest": 0.68}, "lowest_empty_level": {"over_the_film's_valence_edge_eV": 4.14, "share_on_the_guest": 0.45}}, "cell 2": {"from_its_crystal_eV": 2.01, "charge_correction_in_that_eV": 0.07, "film's_bonds_changed": {"broken": {"Hf–O": 12}, "made": {"Hf–O": 14}}, "neighbours_Å": "O 2.04, O 2.05, O 2.05, O 2.10, Hf 2.74, Hf 2.86", "guest's_Bader_charge_e": 0.49, "cell's_moment_μB": 0, "highest_filled_level": {"over_the_film's_valence_edge_eV": 0.73, "share_on_the_guest": 0.61}}, "cell 3": {"from_its_crystal_eV": 2.7, "charge_correction_in_that_eV": 0.05, "film's_bonds_changed": {"broken": {"Hf–O": 1}, "made": {"Hf–O": 1}}, "neighbours_Å": "O 1.99, O 2.05, O 2.10, O 2.20, Hf 2.73", "guest's_Bader_charge_e": 0.46, "cell's_moment_μB": 0, "highest_filled_level": {"over_the_film's_valence_edge_eV": 1.31, "share_on_the_guest": 0.61}, "lowest_empty_level": {"over_the_film's_valence_edge_eV": 4.11, "share_on_the_guest": 0.32}}, "cell 4": {"charge_correction_in_that_eV": 0.05, "film's_bonds_changed": {"broken": {"Hf–O": 1}, "made": {"Hf–O": 1}}, "neighbours_Å": "O 2.01, O 2.10, O 2.12, O 2.13, Hf 2.70", "guest's_Bader_charge_e": 0.48, "cell's_moment_μB": 0, "highest_filled_level": {"over_the_film's_valence_edge_eV": 1.16, "share_on_the_guest": 0.69}, "lowest_empty_level": {"over_the_film's_valence_edge_eV": 4.07, "share_on_the_guest": 0.35}, "atoms_within_3.6_Å_of_the_guest_xyz": "O 1.46 0.64 -1.22; O 1.40 0.26 1.55; O -1.02 -0.13 -1.86; O -1.47 -0.89 1.27; Hf 0.48 -1.55 2.16; Hf 2.70 -0.62 -0.04; O -2.10 1.82 -0.74; O 0.50 2.97 -0.38; Hf -0.56 2.21 -2.11; O 1.58 -2.13 -1.86; O -0.93 -2.91 -1.22; O 2.13 -2.45 0.81; Hf 0.22 -1.14 -3.27; Hf -2.08 -2.76 0.42; Hf -3.08 0.18 -1.66; O -0.11 -3.31 1.16; Hf -2.26 0.43 2.66"}}}, "+2": {"mean_from_its_crystal_eV": {"r²SCAN": 3.54, "r²SCAN+rVV10": 3.38, "PBEsol": 3.59}, "mean_from_the_free_atom_eV": {"r²SCAN": -3.56, "r²SCAN+rVV10": -4.19, "PBEsol": -4.78, "HSE06": -3.38, "DD-PBE0": -3.39}, "r²SCAN_lowest_sites": {"cell 1": {"from_its_crystal_eV": 4.2, "the_same_in_VASP_6.6.1_eV": 4.2, "charge_correction_in_that_eV": 0.31, "film's_bonds_changed": {"broken": {"Hf–O": 1}}, "neighbours_Å": "O 1.93, O 2.06, O 2.10, O 2.18, Hf 2.58", "guest's_Bader_charge_e": 0.89, "cell's_moment_μB": 1.0, "guest's_Hirshfeld_moment_μB": 0.68, "highest_filled_level": {"over_the_film's_valence_edge_eV": 0.58, "share_on_the_guest": 0.61}, "lowest_empty_level": {"over_the_film's_valence_edge_eV": 1.55, "share_on_the_guest": 0.61}, "atoms_within_3.6_Å_of_the_guest_xyz": "O 1.02 -1.34 -0.94; O -1.19 -1.66 -0.30; O -1.18 1.04 1.39; O 1.55 1.49 0.38; Hf 1.19 -1.77 1.45; O -2.31 0.80 -1.12; O 0.53 -0.28 2.86; O -0.34 2.93 -0.54; Hf 0.25 2.54 1.67; Hf -1.12 1.94 -2.22; O 2.98 -1.01 0.47; O -2.44 -1.19 1.98; Hf -3.37 0.40 0.65; O 0.88 1.95 -2.72; Hf -0.20 -3.28 -1.28; Hf -2.56 -1.22 -2.09"}, "cell 2": {"from_its_crystal_eV": 3.1, "charge_correction_in_that_eV": 0.36, "film's_bonds_changed": {"broken": {"Hf–O": 15}, "made": {"Hf–O": 20}}, "neighbours_Å": "O 2.05, O 2.06, O 2.06, O 2.09, Hf 2.90", "guest's_Bader_charge_e": 0.88, "cell's_moment_μB": 1.0, "guest's_Hirshfeld_moment_μB": 0.77, "highest_filled_level": {"over_the_film's_valence_edge_eV": 0.5, "share_on_the_guest": 0.6}, "lowest_empty_level": {"over_the_film's_valence_edge_eV": 1.64, "share_on_the_guest": 0.69}}, "cell 3": {"from_its_crystal_eV": 3.51, "charge_correction_in_that_eV": 0.28, "film's_bonds_changed": {"broken": {"Hf–O": 1}, "made": {"Hf–O": 1}}, "neighbours_Å": "O 1.91, O 2.02, O 2.06, O 2.10", "guest's_Bader_charge_e": 0.86, "cell's_moment_μB": 1.0, "guest's_Hirshfeld_moment_μB": 0.68, "highest_filled_level": {"over_the_film's_valence_edge_eV": 0.58, "share_on_the_guest": 0.62}, "lowest_empty_level": {"over_the_film's_valence_edge_eV": 1.72, "share_on_the_guest": 0.6}}}}, "+3": {"mean_from_its_crystal_eV": {"r²SCAN": 3.48, "r²SCAN+rVV10": 3.32, "PBEsol": 3.29}, "mean_from_the_free_atom_eV": {"r²SCAN": -3.62, "r²SCAN+rVV10": -4.25, "PBEsol": -5.09, "HSE06": -3.78, "DD-PBE0": -3.76}, "r²SCAN_lowest_sites": {"cell 1": {"from_its_crystal_eV": 4.09, "the_same_in_VASP_6.6.1_eV": 4.1, "charge_correction_in_that_eV": 0.54, "film's_bonds_changed": {"broken": {"Hf–O": 6}, "made": {"Hf–O": 5}}, "neighbours_Å": "O 1.96, O 1.97, O 2.02, O 2.02, O 2.04, O 2.08", "guest's_Bader_charge_e": 1.31, "cell's_moment_μB": 0, "highest_filled_level": {"over_the_film's_valence_edge_eV": 0.42, "share_on_the_guest": 0.52}, "lowest_empty_level": {"over_the_film's_valence_edge_eV": 3.66, "share_on_the_guest": 0.4}, "atoms_within_3.6_Å_of_the_guest_xyz": "O -0.15 -1.77 -0.84; O -0.40 0.67 -1.81; O -1.87 0.74 0.13; O 0.53 1.93 0.30; O 1.91 -0.63 0.31; O -0.12 -1.08 1.77; Hf -2.18 -0.88 1.53; Hf -1.01 2.19 1.68; Hf 1.76 -0.19 2.37; Hf 0.94 2.24 -1.79; Hf 1.36 -2.76 0.20; Hf 0.68 -0.99 -2.87; O 0.40 1.34 2.94; O 1.97 0.68 -2.61; O 2.39 -1.77 -1.80; O -2.82 -2.06 -0.09; Hf -2.52 1.96 -1.43; O -2.38 0.89 2.49; Hf 3.37 0.07 -1.19"}, "cell 2": {"charge_correction_in_that_eV": 0.7, "film's_bonds_changed": {"broken": {"Hf–O": 16}, "made": {"Hf–O": 19}}, "neighbours_Å": "O 2.05, O 2.07, O 2.07, O 2.08, O 2.08, O 2.11", "guest's_Bader_charge_e": 1.29, "cell's_moment_μB": 0, "highest_filled_level": {"over_the_film's_valence_edge_eV": 0.29, "share_on_the_guest": 0.58}, "lowest_empty_level": {"over_the_film's_valence_edge_eV": 3.55, "share_on_the_guest": 0.42}, "atoms_within_3.6_Å_of_the_guest_xyz": "O 2.00 -0.10 -0.46; O -1.89 0.31 0.78; O 0.05 0.45 -2.02; O -0.23 2.06 -0.06; O 0.54 -0.16 2.00; O 0.16 -2.11 -0.04; Hf 1.81 2.01 -0.89; Hf -2.74 -0.42 -0.87; Hf 0.16 -2.24 2.14; O 2.21 1.84 1.46; Hf 2.87 -0.18 1.76; Hf -2.08 2.38 1.16; Hf 2.08 -0.57 -2.73; O 2.21 -2.24 1.49; O -1.94 -1.71 -2.34; Hf -1.27 2.54 -2.14; Hf 0.84 1.82 2.96"}, "cell 3": {"from_its_crystal_eV": 4.24, "charge_correction_in_that_eV": 0.66, "film's_bonds_changed": "none", "neighbours_Å": "O 2.02, O 2.02, O 2.07, O 2.10, O 2.13, O 2.13", "guest's_Bader_charge_e": 1.34, "cell's_moment_μB": 0, "highest_filled_level": {"over_the_film's_valence_edge_eV": 0.27, "share_on_the_guest": 0.58}, "lowest_empty_level": {"over_the_film's_valence_edge_eV": 3.2, "share_on_the_guest": 0.49}}, "cell 4": {"charge_correction_in_that_eV": 0.42, "film's_bonds_changed": {"broken": {"Hf–O": 34}, "made": {"Hf–O": 33}}, "neighbours_Å": "O 2.02, O 2.02, O 2.05, O 2.06, O 2.07, O 2.12", "guest's_Bader_charge_e": 1.39, "cell's_moment_μB": 0, "highest_filled_level": {"over_the_film's_valence_edge_eV": 0.86, "share_on_the_guest": 0.57}, "lowest_empty_level": {"over_the_film's_valence_edge_eV": 3.75, "share_on_the_guest": 0.3}, "atoms_within_3.6_Å_of_the_guest_xyz": "O -0.13 1.66 -1.14; O -1.57 0.56 1.15; O 1.03 0.62 1.66; O 1.62 -0.74 -1.05; O -0.10 -1.85 0.91; O -1.10 -0.51 -1.74; Hf -2.19 -1.36 0.87; Hf 1.73 -2.47 0.11; Hf 0.53 -1.32 -2.69; Hf -1.68 2.50 0.73; O 2.40 2.29 0.02; Hf 1.34 2.63 1.77; Hf -1.45 1.63 -2.72; O -3.41 -0.71 -0.67; O 2.49 -1.74 1.91"}}}}, "doubts": ["Some of these results are doubtful; see the notes after them."], "notes_on_the_results": {"doubts": ["At charge −1 in cell 2, the film ends 0.52 eV lower in r²SCAN once the guest is taken out again, and that gain isn't counted.", "At charge 0 in cell 2, the film ends 0.52 eV lower in r²SCAN once the guest is taken out again, and that gain isn't counted.", "At charge +1 in cell 2, the film ends 0.40 eV lower in r²SCAN once the guest is taken out again, and that gain isn't counted.", "At charge +2 in cell 2, the film ends 0.52 eV lower in r²SCAN once the guest is taken out again, and that gain isn't counted.", "At charge +3 in cell 2, the film ends 0.52 eV lower in r²SCAN once the guest is taken out again, and that gain isn't counted."]}, "run_times": ["relaxations with a learned potential, and not DFT, 40 runs (109 atoms): 4 to 22 s each on one shared H100.", "relaxations at each charge, in r²SCAN at the searches' cutoff, in our DFT code, 4 runs (109 atoms): 228 to 261 s each on one H200.", "relaxations at each charge, in r²SCAN at the searches' cutoff, in our DFT code, 17 runs (109 atoms): 829 to 6,656 s each on 4 vCPUs (AMD EPYC 9755, Intel Xeon).", "relaxations of the film with the guest taken out, in r²SCAN at the searches' cutoff, in our DFT code, 6 runs (108 atoms): 229 to 656 s each on 4 vCPUs (AMD EPYC 9755, Intel Xeon).", "single points in r²SCAN, with the search for lower states, in our DFT code, 4 runs (108 atoms): 131 to 444 s each on 8 vCPUs (AMD EPYC, AMD EPYC 9755).", "single points in r²SCAN, then r²SCAN+rVV10, then PBEsol, with the search for lower states, in our DFT code, 24 runs (108 to 109 atoms): 116 to 567 s each on 8 vCPUs (AMD EPYC, AMD EPYC 9755, Intel Xeon).", "single points in HSE06, then DD-PBE0, with the search for lower states, in our DFT code, 14 runs (108 to 109 atoms): 16 to 44 s each on one H200.", "single points in HSE06, then DD-PBE0, with the search for lower states, in our DFT code, 3 runs (109 atoms): 35 to 49 s each on one H100.", "single points in HSE06, then DD-PBE0, with the search for lower states, in our DFT code, 7 runs (109 atoms): 701 to 5,229 s each on 16 vCPUs (AMD EPYC, Intel Xeon).", "the free atom in r²SCAN, in our DFT code (1 atoms): 272 s on 8 vCPUs (AMD EPYC).", "the free atom in r²SCAN+rVV10, in our DFT code (1 atoms): 353 s on 8 vCPUs (AMD EPYC).", "the free atom in PBEsol, in our DFT code (1 atoms): 389 s on 8 vCPUs (AMD EPYC).", "the free atom in HSE06, in our DFT code (1 atoms): 138 s on 8 vCPUs (AMD EPYC).", "the free atom in DD-PBE0, in our DFT code (1 atoms): 111 s on 8 vCPUs (AMD EPYC).", "the guest's own crystal, relaxed in r²SCAN, in our DFT code (1 atoms): 13 s on 8 vCPUs (AMD EPYC).", "the guest's own crystal, relaxed in r²SCAN+rVV10, in our DFT code (1 atoms): 15 s on 8 vCPUs (AMD EPYC).", "the guest's own crystal, relaxed in PBEsol, in our DFT code (1 atoms): 10 s on 8 vCPUs (AMD EPYC)."]}